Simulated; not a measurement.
{"formula": "HfZrAs", "space_group": "Pnma", "property": "orbital make-up of the electronic states", "method": {"name": "r²SCAN, with Löwdin's projections of the states", "program": "our DFT code", "known_error": "In our tests on 61 crystals, our DFT code and VASP agreed within 0.05 eV on a centre and 1 point on a share nine times in ten, but another choice of orbitals often changes a share by 10 to 60% of itself, and typically moves a centre by 0.1 eV, or by 0.3 for an early metal's d and 0.7 for a metal's p."}, "notes": ["Our DFT code projects the states on free atoms' orbitals, made orthogonal by Löwdin's method, and our own script averages over energy, so counts and shares are approximate.", "A shell's centre is the mean energy of the middle 80% of its filled states, over all its element's atoms, and its marks are the means around their 10% and 90% points. Its count includes its share of the bonds, so a formally empty shell has one too.", "Energies are from the Fermi level, and states are counted down to −17 eV. A shell may have gaps between its marks, so its centre is a mean and needn't be a level. Weight in a distant band can pull a mark far out, and the centre too.", "Densities of states are of both spins, and are converged to about 5%, except beside narrow peaks and in dips. Those at the Fermi level are averaged over about 0.1 eV, so beside a steep edge they take in its tail.", "The rest of the states lies in shells that aren't named, such as most elements' outer s, or in no orbital, as between the atoms. Most metals' empty p shells aren't projected on, so their neighbours' counts and shares take in part of that weight.", "These states are calculated without spin–orbit coupling, which would split Hf 5d."], "caution": "The crystal's structure or ground state is in some doubt; see the notes after the results.", "structure": {"cell": {"a": 7.196, "b": 3.671, "c": 8.879}, "sites": [["Hf", "4c", 0.1427, 0.25, 0.063], ["Zr", "4c", 0.0302, 0.25, 0.6705], ["As", "4c", 0.2621, 0.25, 0.3557]], "relaxed_in": "r²SCAN", "starting_structure": "a calculated one from the Alexandria database"}, "values": {"filled_shells": {"Hf 5d": {"electrons_per_atom": 3.2, "centre_eV": -1.9, "lower_mark_eV": -6.5, "upper_mark_eV": -0.2}, "Zr 4d": {"electrons_per_atom": 3.1, "centre_eV": -1.84, "lower_mark_eV": -5.7, "upper_mark_eV": -0.4}, "As 4s": {"electrons_per_atom": 1.4, "centre_eV": -11.89, "lower_mark_eV": -12.4, "upper_mark_eV": -9.9}, "As 4p": {"electrons_per_atom": 3.7, "centre_eV": -4.08, "lower_mark_eV": -5.6, "upper_mark_eV": -2.3}}, "states_at_the_fermi_level_per_eV_per_atom": 0.68, "mean_states_per_eV_per_atom_in_ranges_from_the_fermi_level": {"−1.5 to 0 eV": 1.01, "−0.3 to 0 eV": 0.85, "0 to 0.3 eV": 0.51, "0 to 1.5 eV": 0.44}, "shares_at_the_fermi_level_percent": {"Hf 5d": 54, "Zr 4d": 36, "As 4p": 4, "As 4s": 1, "the rest": 6}, "states_at_the_fermi_level_per_eV_per_atom_of_its_element": {"Hf 5d": 1.1, "Zr 4d": 0.73, "As 4s": 0.011, "As 4p": 0.077}}, "ground_state": {"method": "r²SCAN", "program": "our DFT code", "energy_above_hull_meV_per_atom": 16, "magnetic_order": "none"}, "notes_on_the_results": {"notes": ["Within 1.5 eV of the Fermi level the density of states, per eV and atom and averaged over about 0.1 eV, is highest (1.47) at −1.30 eV. It stays above half of that from −1.53 to −0.03 eV, which reaches beyond those 1.5 eV. Within 1.5 eV of the Fermi level it is lowest (0.23) at +0.45 eV.", "The remaining notes are on the crystal's structure and ground state.", "Learned potentials relaxed some other structures of this formula and put them higher, and DFT didn't calculate them, so one may still be lower."]}, "run_times": {"this_property": ["Our DFT code, r²SCAN single point with density of states (12 atoms, 200 k-points, 1,296-point k-mesh for the density of states): 53 s on 16 vCPUs (AMD EPYC)."]}}